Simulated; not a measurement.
{"formula": "CaMn3Sn4O12", "space_group": "Im-3", "property": "electronic permittivity and Born charges", "method": {"name": "HSE06 perturbation theory, with the ions held, on the structure from r²SCAN+U (U = 1.7 eV on Mn), in its magnetic order and averaged over that order's domains", "program": "dft", "known_error": "In our tests of HSE06 on 15 magnetic insulators, beside four in which it gave no value or didn't finish, the electronic permittivity was typically 6% from the measured one, and no crystal's mean error was much over 10%, except in two compounds of Eu, whose values were 20 and 51% too high."}, "notes": ["The indices and the reflectance, at normal incidence, hold well below the gap and above the vibrations, and the polarisability is by Clausius and Mossotti's relation.", "Tensors have x along a and y in the plane of a and b, and a Born tensor is that of the atom at its site's listed position, with a row for each direction of the field.", "The values leave out spin–orbit coupling.", "The remaining notes are on the crystal's structure and ground state.", "In our tests on oxides of divalent Mn or Ni, the gap in r²SCAN with a U was mostly too narrow, by up to 1.8 eV.", "r²SCAN+U can choose the wrong magnetic order, or give one to a crystal that really has none."], "caution": "Some of these results are doubtful; see the notes after them.", "structure": {"cell": {"a": 7.808}, "sites": [["Ca", "2a", 0, 0, 0], ["Mn", "6b", 0, 0.5, 0.5], ["Sn", "8c", 0.25, 0.25, 0.25], ["O", "24g", 0, 0.1836, 0.2998]], "relaxed_in": "r²SCAN+U (U = 1.7 eV on Mn)", "starting_structure": "a calculated one from the Open Quantum Materials Database"}, "values": {"electronic_permittivity": 4.06, "refractive_index": 2.01, "principal_refractive_indices": [2.014, 2.014, 2.014], "birefringence": 0.0, "reflectance_below_the_gap": 0.113, "electronic_polarisability_Å3_per_formula_unit": 28.7, "electronic_permittivity_tensor": [[4.06, 0, 0], [0, 4.06, 0], [0, 0, 4.06]], "born_charges_e": [{"site": "Ca", "mean": 2.57}, {"site": "Mn", "mean": 2.49, "tensor": [[2.73, 0, 0], [0, 1.92, 0], [0, 0, 2.82]]}, {"site": "Sn", "mean": 4.27, "tensor": [[4.27, 0.17, -0.22], [-0.22, 4.27, 0.17], [0.17, -0.22, 4.27]]}, {"site": "O", "mean": -2.26, "tensor": [[-2.9, 0, 0], [0, -1.95, 0.13], [0, 0.2, -1.93]]}]}, "ground_state": {"method": "r²SCAN+U", "program": "dft", "energy_above_hull_meV_per_atom": 49, "magnetic_order": "antiferromagnetic"}, "notes_on_the_results": {"notes": ["Where the gap without exact exchange is narrow or closed, as it is here, HSE06's electronic permittivity can be far off.", "The structure's stability wasn't tested in HSE06. In r²SCAN+U a vibration at Γ is imaginary, at 65i cm⁻¹."]}, "run_times": {"this_property": ["HSE06 single point (40 atoms, 3×3×3 k-mesh, spin-polarised): 68 s on 16 vCPUs (AMD EPYC).", "HSE06 DFPT permittivity and Born charges with their ground state (40 atoms, 3×3×3 k-mesh, further k-points of its own for the field's response, spin-polarised): 12 min on 32 vCPUs (AMD EPYC).", "Together these used 6.9 vCPU-hours."]}}